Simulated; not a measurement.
{"material": "ZrNi₂Ga on α-Ga₂O₃(0001)", "family": "contacts to zinc oxide and gallium oxide", "design": {"semiconductor": "alpha-Ga2O3", "face": "(0001)", "contact": "ZrNi2Ga"}, "name": "ZrNi₂Ga on α-Ga₂O₃(0001)", "semiconductor": "alpha-Ga2O3", "semiconductor_face": "(0001)", "contact": "ZrNi2Ga", "contact_structure": "relaxed from COD 1522464", "contact_space_group": "Fm-3m", "spin": "none, so any magnetic order is left out", "terminating_element": null, "segregated_element": null, "method": "Periodic cells of alternating semiconductor and contact, each with two interfaces and its own orientation of the contact, which takes the strain. The learned potential PET-MAD chose each cell's endings and arrangement. Our DFT code then relaxed all but the semiconductor's middle in r²SCAN (PAW, 480 eV). A barrier joins r²SCAN's Fermi level to the bulk's HSE06 band edges through the electrostatic potential in that middle, with spin–orbit coupling in the valence edge. It and the interface energy are means of the cell's two interfaces. The interface energy is against the bulk semiconductor and the strained contact, whose strain energy is the learned potential's, at the chemical potentials given, which are in the middle of any range that is left free, and against the pure element for any added atoms. That with no reservoir has each cell at the potentials that favour it least, of those that the two crystals allow. A relaxation has settled once its forces are under 0.12 eV/Å and the next step promises under 0.03 eV, or once they are under 0.35 eV/Å and two steps have gained under 0.03 eV.", "check_against_measurements": {"summary": "This method failed its comparison with measurements on such contacts. Against published electron barriers of 28 contacts on ZnO and β-Ga₂O₃, it was 0.57 eV off (root mean square), and 0.28 eV too low on average. The difference between two contacts was 0.75 eV off, which is worse than the 0.25 eV of predicting none, as it makes barriers vary with the metal far more than measured ones do. Compounds and interface energies are unchecked. That comparison came before the search was made to favour stoichiometric faces, and a rerun of most of its cases was still worse than predicting none. The calculated gaps of ZnO and β-Ga₂O₃ are only 2.50 and 4.19 eV, against a measured 3.35 (as quoted in Allen's thesis, University of Canterbury, 2008) and 4.88 (as quoted by Mock et al., Physical Review B 96, 245205, 2017), so hole barriers are probably too low. So these values are this method's, and aren't known to be a real contact's.", "properties": {}}, "notes": ["every interface is clean and at 0 K; the search lets the outer 3 to 4 Å of each crystal mix, which for a reactive metal can take up most or all of the contact, as that may be only 11 Å thick", "the search is short and can miss the lowest arrangement, and the barriers have no image lowering or band bending", "the k-mesh is shifted to leave out the zone's centre, so states at a band's very edge aren't sampled; a negative barrier means that the Fermi level lies in the band, and its size is rough", "VASP supplied the band edges' small steps from the k-mesh to the true extrema, and the spin–orbit shift", "in choosing the cells, any more or less O than a stoichiometric face has was priced at whichever end of the semiconductor's range of chemical potentials favours it least"], "caution": "Some of these results are doubtful; see the notes after them.", "electron_barrier_eV": 0.06, "hole_barrier_eV": 4.56, "hse06_band_gap_eV": 4.62, "interface_energy_J_per_m2": -1.12, "interface_energy_with_no_reservoir_J_per_m2": 0.59, "values_are": "means over the cells", "cells_without_a_result": 0, "barrier_standard_error_eV": 0.27, "barrier_standard_error_is": "from the 0.27 eV by which such a contact's cells usually scatter", "chemical_potentials_against_the_elements_eV": {"Ga": -0.72, "O": -2.97, "Zr": -0.72, "Ni": -0.36}, "cells": [{"contact_face": "(111)", "contact_strains_percent": [0.7, 0.7], "area_angstrom2": 64.5, "formula": "Ga75Ni32O99Zr22", "electron_barrier_eV": 0.06, "hole_barrier_eV": 4.56, "interface_energy_J_per_m2": -1.12, "rough_electron_barriers_at_the_semiconductors_upper_and_lower_faces_from_the_field_in_its_middle_eV": [-0.2, 0.33], "k_mesh": [4, 4, 1], "largest_force_eV_per_angstrom": 0.238, "relaxation_settled": true, "thickest_mixed_layer_angstrom": 0.3, "contact_atoms": 70, "contact_atoms_over_3.6_angstrom_from_the_semiconductors": 46, "structure_from_the_learned_potential": {"lattice_angstrom": [[0.0, 8.633, 0.0], [-7.476, -4.317, 0.0], [-2.151, -1.127, 40.615]], "species": ["Ni", "Ga", "Ga", "Ni", "Ga", "Ga", "Ni", "Ni", "Ni", "Ni", "Ni", "Ni", "Zr", "Zr", "Zr", "O", "Zr", "Zr", "O", "O", "O", "O", "O", "O", "O", "O", "Ga", "Ga", "Ga", "Ga", "Ga", "O", "O", "O", "O", "O", "O", "O", "O", "O", "Ga", "Ga", "Ga", "Ga", "Ga", "Ga", "O", "O", "O", "O", "O", "O", "O", "O", "O", "Ga", "Ga", "Ga", "Ga", "Ga", "Ga", "O", "O", "O", "O", "O", "O", "O", "O", "O", "Ga", "Ga", "Ga", "Ga", "Ga", "Ga", "O", "O", "O", "O", "O", "O", "O", "O", "O", "Ga", "Ga", "Ga", "Ga", "Ga", "Ga", "O", "O", "O", "O", "O", "O", "O", "O", "O", "Ga", "Ga", "Ga", "Ga", "Ga", "Ga", "O", "O", "O", "O", "O", "O", "O", "O", "O", "Ga", "Ga", "Ga", "Ga", "Ga", "Ga", "O", "O", "O", "O", "O", "O", "O", "O", "O", "Ga", "Ga", "Ga", "Ga", "Ga", "Ga", "O", "O", "O", "O", "O", "O", "O", "O", "O", "Ga", "Ga", "Ga", "Ga", "Ga", "Ga", "O", "O", "O", "O", "O", "O", "O", "O", "O", "Ga", "Ga", "Ga", "Ga", "Ga", "Ga", "O", "O", "O", "O", "O", "O", "O", "O", "O", "Zr", "Zr", "Zr", "Zr", "Zr", "Ni", "Ni", "Ni", "Ni", "Ni", "Ni", "Ni", "Ga", "Ga", "Ga", "Ga", "Ni", "Zr", "Zr", "Zr", "Zr", "Ni", "Ni", "Ni", "Ni", "Ga", "Ga", "Ga", "Ga", "Ni", "Ni", "Ni", "Ni", "Zr", "Zr", "Zr", "Zr", "Ni", "Ni", "Ni", "Ni", "Ga", "Ga", "Ga", "Ga", "Ni", "Ni", "Ni", "Ni", "Zr", "Zr", "Zr", "Zr"], "cartesian_positions_angstrom": [[-5.458, 2.524, -15.66], [-2.966, -1.729, -15.431], [-6.763, 0.376, -15.21], [-5.464, -1.785, -15.168], [-2.958, 2.494, -15.011], [-6.651, -3.92, -14.957], [-1.742, 4.755, -14.714], [-1.65, 0.3, -14.628], [-0.318, 6.846, -14.316], [-4.192, 4.698, -14.282], [-0.516, 2.536, -14.295], [-4.103, 0.258, -14.267], [-5.39, 2.499, -12.966], [-2.651, 6.689, -12.756], [-5.973, -1.204, -12.637], [-5.039, 0.605, -12.563], [-2.152, 3.554, -12.236], [-0.624, 0.415, -12.144], [-7.055, 2.736, -11.794], [-4.327, -2.019, -11.679], [-1.879, 5.38, -11.416], [-7.331, -0.39, -11.319], [-6.541, -2.923, -11.374], [-4.207, 3.362, -11.471], [-1.603, 1.979, -11.301], [-2.088, -0.666, -11.295], [-0.103, 5.668, -10.49], [-5.023, 5.683, -10.216], [-0.167, 2.755, -9.758], [-4.726, 2.748, -9.714], [-2.468, -1.27, -9.558], [-5.886, 1.351, -9.384], [-3.44, 5.792, -9.078], [-0.7, 7.0, -9.07], [-5.801, -1.618, -9.032], [-5.658, 4.289, -9.102], [-0.764, 4.425, -8.98], [-3.374, 0.142, -8.936], [-0.852, 1.287, -8.914], [-3.103, 2.815, -8.946], [-5.056, -0.002, -8.177], [-7.374, 4.249, -8.113], [-2.493, 4.336, -8.091], [-2.456, 1.414, -7.72], [-0.066, 5.719, -7.55], [-4.97, -2.84, -7.415], [-6.676, 2.94, -6.843], [-6.509, -0.011, -6.825], [-4.246, 1.324, -6.798], [-1.775, 5.653, -6.768], [-1.491, -0.041, -6.763], [-4.013, 4.327, -6.749], [-1.724, 2.995, -6.731], [-4.222, -1.294, -6.731], [-6.687, -3.039, -6.715], [-0.016, 2.866, -5.895], [-2.486, -1.409, -5.874], [-4.968, 2.849, -5.905], [-4.971, 0.015, -5.317], [-7.49, -4.309, -5.282], [-2.489, 4.299, -5.278], [-3.242, -0.122, -4.502], [-0.759, 1.571, -4.495], [-3.477, 2.868, -4.501], [-5.742, 4.178, -4.521], [-3.249, 5.882, -4.507], [-5.961, -1.435, -4.529], [-0.745, 4.2, -4.516], [-5.753, 1.562, -4.521], [-0.966, 7.185, -4.512], [-2.492, 1.439, -3.657], [-4.984, -2.878, -3.657], [0.0, 5.755, -3.657], [0.0, 2.878, -3.064], [-2.492, -1.439, -3.064], [-4.984, 2.878, -3.064], [-6.72, 0.128, -2.24], [-1.736, 2.75, -2.24], [-6.498, -2.878, -2.24], [-1.736, 0.128, -2.24], [-4.228, -1.567, -2.24], [-1.513, 5.755, -2.24], [-4.228, 4.445, -2.24], [-6.72, 2.75, -2.24], [-4.005, 1.439, -2.24], [-4.984, 0.0, -1.417], [-7.476, -4.316, -1.417], [-2.492, 4.316, -1.417], [-2.492, 1.439, -0.823], [-4.984, 5.755, -0.823], [-7.476, 1.439, -0.823], [-0.757, 1.311, 0.0], [-5.741, -1.311, 0.0], [-0.979, 4.316, 0.0], [-3.249, 5.627, 0.0], [-0.757, 7.322, 0.0], [-3.471, 0.0, 0.0], [-5.741, 1.311, 0.0], [-3.249, 3.006, 0.0], [-5.963, 4.316, 0.0], [0.0, 2.878, 0.823], [-2.492, -1.439, 0.823], [-4.984, 2.878, 0.823], [-4.984, 0.0, 1.417], [-7.476, -4.316, 1.417], [-2.492, 4.316, 1.417], [-4.228, 1.567, 2.24], [-6.72, -0.128, 2.24], [-4.005, -1.439, 2.24], [-6.72, -2.75, 2.24], [-1.736, -0.128, 2.24], [-6.498, 2.878, 2.24], [-1.736, 5.884, 2.24], [-4.228, 4.188, 2.24], [-1.513, 2.878, 2.24], [-2.492, 1.439, 3.064], [-4.984, -2.878, 3.064], [0.0, 5.755, 3.064], [0.0, 2.878, 3.657], [-2.492, -1.439, 3.657], [-4.984, 2.878, 3.657], [-5.749, -1.577, 4.53], [-3.249, 0.118, 4.522], [-5.96, 1.45, 4.52], [-0.76, 7.068, 4.518], [-5.738, 4.442, 4.535], [-0.974, 1.448, 4.522], [-3.256, 2.753, 4.521], [-0.745, 4.439, 4.511], [-3.476, 5.762, 4.529], [-4.991, -0.003, 5.288], [-7.481, -4.314, 5.299], [-2.482, 4.321, 5.278], [-2.496, 1.438, 5.886], [-4.992, -2.887, 5.903], [0.008, 5.764, 5.886], [-1.727, 5.618, 6.731], [-6.502, 0.005, 6.75], [-4.214, 1.303, 6.762], [-1.513, 0.017, 6.759], [-6.718, 3.017, 6.783], [-1.747, 2.987, 6.769], [-4.237, -1.332, 6.814], [-4.031, 4.309, 6.819], [-6.714, -2.996, 6.831], [-2.455, 7.19, 7.509], [-4.995, 2.837, 7.567], [-0.025, 2.915, 7.569], [-2.487, 4.285, 8.108], [-5.001, 0.022, 8.116], [-7.477, 4.322, 8.143], [-5.742, 1.543, 8.984], [-0.825, 4.189, 9.003], [-0.959, 7.237, 8.998], [-3.187, 5.876, 8.974], [-6.066, -1.415, 9.02], [-3.294, -0.103, 9.04], [-3.446, 2.869, 9.081], [-5.719, 4.225, 9.139], [-0.806, 1.497, 9.1], [-0.016, 5.742, 9.738], [-4.941, -2.778, 9.539], [-2.539, 1.408, 9.955], [-2.665, -1.381, 10.356], [-4.792, 3.018, 10.463], [-7.484, -1.76, 10.483], [-4.413, -1.688, 11.093], [-6.407, 2.474, 11.274], [-1.438, 6.167, 11.268], [-7.187, -0.118, 11.338], [-3.902, 4.336, 11.576], [-6.718, -3.197, 11.552], [-1.729, 2.589, 11.408], [-4.069, 1.473, 11.419], [-1.937, 0.059, 11.411], [-1.777, 4.454, 12.296], [-0.283, 7.86, 12.327], [-5.736, 0.712, 12.461], [-4.996, -2.891, 12.652], [-2.631, 1.357, 13.093], [-3.877, -0.706, 14.161], [-3.834, 3.548, 14.152], [-0.143, 5.745, 14.192], [-0.113, 1.4, 14.161], [-2.693, 5.747, 14.539], [-6.304, 3.609, 14.581], [-6.327, -0.795, 14.595], [-1.411, -0.746, 15.021], [-1.35, 3.527, 15.006], [-5.075, 1.463, 15.108], [-5.119, -2.912, 15.311], [-2.625, 1.386, 15.908], [-3.832, 3.654, 16.661], [-0.141, 5.714, 16.664], [-3.911, -0.797, 16.692], [-0.07, 1.38, 16.66], [-1.39, -0.738, 17.632], [-5.112, -2.912, 17.753], [-1.363, 3.521, 17.626], [-5.07, 1.437, 17.647], [-2.602, 5.735, 18.542], [-6.352, 3.555, 18.519], [-2.613, 1.403, 18.505], [-6.35, -0.736, 18.536], [-3.864, 3.562, 19.222], [-0.115, 5.729, 19.222], [-3.847, -0.738, 19.277], [-0.126, 1.429, 19.224], [-5.112, 1.428, 20.263], [-1.369, 3.571, 20.248], [-5.115, -2.924, 20.268], [-1.335, -0.746, 20.26], [-2.602, 5.725, 21.255], [-6.357, 3.562, 21.36], [-2.585, 1.402, 21.282], [-6.375, -0.752, 21.264], [-3.836, 3.568, 22.022], [-0.126, 5.724, 22.064], [-3.85, -0.741, 21.972], [-0.12, 1.421, 22.051], [-5.109, 1.439, 22.839], [-1.371, 3.57, 22.838], [-5.102, -2.897, 22.776], [-1.314, -0.727, 22.847], [-6.308, -0.719, 23.839], [-2.649, 1.353, 23.855], [-6.307, 3.554, 23.894], [-2.624, 5.791, 23.843]]}, "structure_relaxed_in_r2scan": {"lattice_angstrom": [[0.0, 8.633, 0.0], [-7.476, -4.317, 0.0], [-2.114, -1.21, 40.486]], "species": ["Ni", "Ga", "Ga", "Ni", "Ga", "Ga", "Ni", "Ni", "Ni", "Ni", "Ni", "Ni", "Zr", "Zr", "Zr", "O", "Zr", "Zr", "O", "O", "O", "O", "O", "O", "O", "O", "Ga", "Ga", "Ga", "Ga", "Ga", "O", "O", "O", "O", "O", "O", "O", "O", "O", "Ga", "Ga", "Ga", "Ga", "Ga", "Ga", "O", "O", "O", "O", "O", "O", "O", "O", "O", "Ga", "Ga", "Ga", "Ga", "Ga", "Ga", "O", "O", "O", "O", "O", "O", "O", "O", "O", "Ga", "Ga", "Ga", "Ga", "Ga", "Ga", "O", "O", "O", "O", "O", "O", "O", "O", "O", "Ga", "Ga", "Ga", "Ga", "Ga", "Ga", "O", "O", "O", "O", "O", "O", "O", "O", "O", "Ga", "Ga", "Ga", "Ga", "Ga", "Ga", "O", "O", "O", "O", "O", "O", "O", "O", "O", "Ga", "Ga", "Ga", "Ga", "Ga", "Ga", "O", "O", "O", "O", "O", "O", "O", "O", "O", "Ga", "Ga", "Ga", "Ga", "Ga", "Ga", "O", "O", "O", "O", "O", "O", "O", "O", "O", "Ga", "Ga", "Ga", "Ga", "Ga", "Ga", "O", "O", "O", "O", "O", "O", "O", "O", "O", "Ga", "Ga", "Ga", "Ga", "Ga", "Ga", "O", "O", "O", "O", "O", "O", "O", "O", "O", "Zr", "Zr", "Zr", "Zr", "Zr", "Ni", "Ni", "Ni", "Ni", "Ni", "Ni", "Ni", "Ga", "Ga", "Ga", "Ga", "Ni", "Zr", "Zr", "Zr", "Zr", "Ni", "Ni", "Ni", "Ni", "Ga", "Ga", "Ga", "Ga", "Ni", "Ni", "Ni", "Ni", "Zr", "Zr", "Zr", "Zr", "Ni", "Ni", "Ni", "Ni", "Ga", "Ga", "Ga", "Ga", "Ni", "Ni", "Ni", "Ni", "Zr", "Zr", "Zr", "Zr"], "cartesian_positions_angstrom": [[-5.461, 2.613, -15.629], [-3.027, -1.582, -15.377], [-6.741, 0.472, -15.102], [-5.444, -1.713, -14.975], [-2.961, 2.569, -14.926], [-6.642, -3.816, -14.915], [-1.739, 4.936, -14.644], [-1.654, 0.384, -14.523], [-0.228, 6.977, -14.152], [-4.157, 4.748, -14.146], [-0.514, 2.68, -14.207], [-4.132, 0.4, -14.19], [-5.352, 2.634, -12.924], [-2.64, 6.761, -12.778], [-5.867, -1.041, -12.534], [-4.948, 0.772, -12.375], [-2.118, 3.669, -12.181], [-0.62, 0.469, -12.106], [-7.009, 2.82, -11.681], [-4.279, -1.889, -11.553], [-1.885, 5.486, -11.328], [-7.335, -0.305, -11.29], [-6.553, -2.814, -11.275], [-4.289, 3.66, -11.274], [-1.601, 2.066, -11.271], [-2.062, -0.591, -11.268], [-0.106, 5.725, -10.463], [-4.933, 5.465, -10.353], [-0.089, 2.722, -9.774], [-4.776, 2.749, -9.629], [-2.525, -1.329, -9.62], [-5.918, 1.352, -9.278], [-3.458, 5.733, -9.05], [-0.749, 6.99, -9.025], [-5.767, -1.649, -8.991], [-5.686, 4.301, -8.997], [-0.76, 4.391, -8.944], [-3.362, 0.085, -8.885], [-0.858, 1.302, -8.88], [-3.149, 2.778, -8.883], [-5.054, -0.06, -8.166], [-7.421, 4.234, -8.095], [-2.479, 4.304, -8.082], [-2.46, 1.387, -7.723], [-0.058, 5.694, -7.56], [-4.996, -2.872, -7.519], [-6.699, 2.924, -6.8], [-6.507, -0.022, -6.778], [-4.248, 1.298, -6.756], [-1.763, 5.626, -6.732], [-1.503, -0.047, -6.722], [-4.019, 4.326, -6.716], [-1.733, 2.974, -6.692], [-4.244, -1.346, -6.695], [-6.688, -3.06, -6.675], [-0.01, 2.845, -5.902], [-2.505, -1.434, -5.882], [-4.969, 2.847, -5.91], [-4.975, 0.005, -5.327], [-7.488, -4.319, -5.286], [-2.49, 4.291, -5.29], [-3.249, -0.132, -4.477], [-0.755, 1.56, -4.466], [-3.479, 2.869, -4.474], [-5.746, 4.169, -4.485], [-3.242, 5.872, -4.473], [-5.966, -1.434, -4.491], [-0.751, 4.19, -4.485], [-5.747, 1.557, -4.493], [-0.973, 7.185, -4.485], [-2.492, 1.439, -3.657], [-4.984, -2.878, -3.657], [0.0, 5.755, -3.657], [0.0, 2.878, -3.064], [-2.492, -1.439, -3.064], [-4.984, 2.878, -3.064], [-6.72, 0.128, -2.24], [-1.736, 2.75, -2.24], [-6.498, -2.878, -2.24], [-1.736, 0.128, -2.24], [-4.228, -1.567, -2.24], [-1.513, 5.755, -2.24], [-4.228, 4.445, -2.24], [-6.72, 2.75, -2.24], [-4.005, 1.439, -2.24], [-4.984, 0.0, -1.417], [-7.476, -4.316, -1.417], [-2.492, 4.316, -1.417], [-2.492, 1.439, -0.823], [-4.984, 5.755, -0.823], [-7.476, 1.439, -0.823], [-0.757, 1.311, 0.0], [-5.741, -1.311, 0.0], [-0.979, 4.316, 0.0], [-3.249, 5.627, 0.0], [-0.757, 7.322, 0.0], [-3.471, 0.0, 0.0], [-5.741, 1.311, 0.0], [-3.249, 3.006, 0.0], [-5.963, 4.316, 0.0], [0.0, 2.878, 0.823], [-2.492, -1.439, 0.823], [-4.984, 2.878, 0.823], [-4.984, 0.0, 1.417], [-7.476, -4.316, 1.417], [-2.492, 4.316, 1.417], [-4.228, 1.567, 2.24], [-6.72, -0.128, 2.24], [-4.005, -1.439, 2.24], [-6.72, -2.75, 2.24], [-1.736, -0.128, 2.24], [-6.498, 2.878, 2.24], [-1.736, 5.884, 2.24], [-4.228, 4.188, 2.24], [-1.513, 2.878, 2.24], [-2.492, 1.439, 3.064], [-4.984, -2.878, 3.064], [0.0, 5.755, 3.064], [0.0, 2.878, 3.657], [-2.492, -1.439, 3.657], [-4.984, 2.878, 3.657], [-5.743, -1.577, 4.495], [-3.252, 0.123, 4.487], [-5.962, 1.439, 4.486], [-0.755, 7.068, 4.485], [-5.741, 4.446, 4.5], [-0.976, 1.44, 4.488], [-3.25, 2.751, 4.486], [-0.756, 4.443, 4.478], [-3.477, 5.754, 4.493], [-4.989, -0.006, 5.301], [-7.48, -4.316, 5.309], [-2.488, 4.318, 5.292], [-2.496, 1.438, 5.892], [-4.991, -2.888, 5.91], [0.008, 5.757, 5.893], [-1.739, 5.628, 6.688], [-6.504, -0.016, 6.706], [-4.22, 1.3, 6.723], [-1.512, 0.014, 6.723], [-6.71, 3.015, 6.73], [-1.747, 2.993, 6.732], [-4.225, -1.321, 6.756], [-4.02, 4.294, 6.761], [-6.727, -3.0, 6.776], [-2.451, 7.195, 7.525], [-4.997, 2.828, 7.578], [-0.032, 2.911, 7.583], [-2.503, 4.304, 8.112], [-4.997, -0.013, 8.125], [-7.46, 4.325, 8.144], [-5.75, 1.515, 8.919], [-0.818, 4.209, 8.936], [-0.947, 7.225, 8.935], [-3.231, 5.891, 8.935], [-6.035, -1.45, 8.978], [-3.268, -0.096, 8.995], [-3.442, 2.862, 9.036], [-5.691, 4.197, 9.038], [-0.794, 1.52, 9.054], [0.002, 5.739, 9.737], [-4.963, -2.827, 9.675], [-2.525, 1.416, 9.953], [-2.682, -1.369, 10.347], [-4.756, 3.043, 10.461], [-7.454, -1.75, 10.477], [-4.396, -1.635, 11.091], [-6.395, 2.514, 11.194], [-1.432, 6.169, 11.204], [-7.151, -0.07, 11.255], [-3.886, 4.436, 11.437], [-6.581, -3.186, 11.385], [-1.696, 2.612, 11.374], [-4.046, 1.505, 11.381], [-1.904, 0.073, 11.36], [-1.77, 4.484, 12.269], [-0.248, 7.857, 12.321], [-5.753, 0.756, 12.485], [-4.952, -2.833, 12.7], [-2.626, 1.35, 13.079], [-3.904, -0.672, 14.148], [-3.84, 3.522, 14.123], [-0.179, 5.744, 14.161], [-0.126, 1.366, 14.162], [-2.773, 5.739, 14.531], [-6.288, 3.589, 14.543], [-6.36, -0.804, 14.536], [-1.438, -0.786, 15.016], [-1.354, 3.534, 15.006], [-5.11, 1.434, 15.134], [-5.173, -2.906, 15.334], [-2.636, 1.39, 15.834], [-3.846, 3.63, 16.638], [-0.159, 5.715, 16.682], [-3.919, -0.785, 16.699], [-0.122, 1.338, 16.668], [-1.433, -0.765, 17.642], [-5.138, -2.922, 17.737], [-1.386, 3.496, 17.6], [-5.106, 1.451, 17.654], [-2.602, 5.722, 18.543], [-6.36, 3.566, 18.56], [-2.626, 1.409, 18.487], [-6.356, -0.731, 18.537], [-3.873, 3.574, 19.19], [-0.085, 5.761, 19.246], [-3.834, -0.762, 19.264], [-0.116, 1.427, 19.201], [-5.084, 1.421, 20.268], [-1.368, 3.57, 20.222], [-5.11, -2.906, 20.242], [-1.357, -0.722, 20.269], [-2.612, 5.74, 21.267], [-6.359, 3.58, 21.32], [-2.593, 1.444, 21.322], [-6.353, -0.742, 21.218], [-3.849, 3.589, 21.95], [-0.122, 5.74, 22.025], [-3.84, -0.737, 21.959], [-0.115, 1.428, 21.989], [-5.08, 1.416, 22.867], [-1.403, 3.632, 22.815], [-5.098, -2.88, 22.739], [-1.3, -0.752, 22.89], [-6.348, -0.714, 23.784], [-2.587, 1.403, 23.849], [-6.262, 3.572, 23.87], [-2.632, 5.784, 23.863]]}}], "notes_on_the_results": {"notes": ["in cell 1 one or more of the contact's atoms have at least four O neighbours, as in their oxide, which the mixed layer's thickness can miss; the barrier is that of this reacted interface", "at electron barriers under 0.27 eV the Fermi level is inside r²SCAN's own conduction band, whose electrons may hold the barrier up", "a negative interface energy may mean that the two crystals gain by reacting, or may come from where a free chemical potential was put in its range. The barrier is that of the arrangements found, and another search could give a different one", "the search could add or remove atoms at the chemical potentials given, as if from a reservoir, and the interface energy includes what that gained; had the two crystals been their only source, with pure elements left over, the same cells would give 0.59 J/m², or less if those elements reacted in turn"]}, "run_times": ["structure search with the learned potential PET-MAD (228 atoms): 1,216 s on 16 vCPUs (AMD EPYC).", "r²SCAN relaxation in our DFT code (228 atoms): 869 s on 16 vCPUs (Intel Xeon).", "r²SCAN single point in our DFT code (228 atoms): 569 s on 60 vCPUs (AMD EPYC)."]}